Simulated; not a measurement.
{"formula": "BaCrTeO6", "space_group": "C2", "property": "piezoelectric response", "method": {"name": "r²SCAN, from the Berry phases and stresses of strained cells, the Born charges and the vibrations at Γ, at 0 K, with those charges from Berry phases, and with the electronic permittivity in HSE06, in its magnetic order and averaged over that order's domains", "program": "dft", "known_error": "In our tests of r²SCAN on three crystals like wurtzite, d₃₃ was 2 to 20% from the measured one, and a soft crystal's coefficients, or those whose electrons' and atoms' parts largely cancel, can be much further off; none of those tests was on a magnet."}, "notes": ["Perturbation theory here doesn't take r²SCAN with spin, so the electronic permittivity, on which k² and g rest in part, is HSE06's. In our tests HSE06's electronic permittivity was 5% below the measured one in MnO, and 7 to 25% below PBEsol+U's in four oxides.", "The coefficients are the independent ones of one structural domain, in Voigt's notation, with x along a and y in the plane of a and b. e is for a held strain, and d for a free crystal. Both change sign in the inverted crystal.", "The values leave out spin–orbit coupling.", "The remaining notes are on the crystal's structure and ground state.", "r²SCAN can choose the wrong magnetic order, or give one to a crystal that really has none."], "caution": "The crystal's structure or ground state is in some doubt; see the notes after the results.", "structure": {"cell": {"a": 5.215, "b": 8.814, "c": 5.781, "beta": 91.28}, "sites": [["Ba", "2a", 0, 0, 0], ["Cr", "2b", 0, 0.6728, 0.5], ["Te", "2b", 0, 0.3308, 0.5], ["O", "4c", 0.1094, 0.4986, 0.6883], ["O", "4c", 0.1949, 0.1919, 0.6893], ["O", "4c", 0.1955, 0.7982, 0.6893]], "relaxed_in": "r²SCAN", "starting_structure": "a calculated one from the Alexandria database"}, "values": {"largest_longitudinal_e_C_per_m2": 0.57, "largest_longitudinal_d_pC_per_N": 14.5, "largest_shear_d_pC_per_N": 35.8, "size_of_hydrostatic_d_pC_per_N": 2.0, "largest_longitudinal_g_mV_m_per_N": 108, "largest_thickness_coupling_k2_percent": 1.5, "largest_shear_thickness_coupling_k2_percent": 11.1, "largest_clamped_film_e31f_C_per_m2": 0.89, "largest_harvesting_figure_GPa": 6.1, "e_C_per_m2": {"e14": 0.16, "e16": 0.57, "e21": -0.05, "e22": 0.43, "e23": 0.17, "e25": 0.05, "e34": 0.06, "e36": 0.08}, "d_pC_per_N": {"d14": 24.3, "d16": 28.7, "d21": -2.1, "d22": 3.1, "d23": 1.0, "d25": 3.7, "d34": 5.3, "d36": 5.2}, "elastic_constants_GPa": {"C11": 226, "C12": 97.8, "C13": 53.6, "C22": 212, "C23": 50.9, "C33": 117, "C44": 32.7, "C55": 36.6, "C66": 38.5, "C15": 17.8, "C25": -17.4, "C35": 1.9, "C46": -22.2}}, "ground_state": {"method": "r²SCAN", "program": "dft", "energy_above_hull_meV_per_atom": 30, "magnetic_order": "antiferromagnetic"}, "notes_on_the_results": {"notes": ["The longitudinal e is largest in size along (x, y, z) = (0.65, 0.73, 0.21), at +0.57 C/m². Of that, +0.02 comes from the electrons with the atoms held, and +0.55 from the atoms' shifts.", "A plate's most nearly longitudinal thickness vibration has a coupling k² of up to 1.5%, with the plate's normal along (x, y, z) = (0.48, 0.72, 0.51). Along it, the static permittivity with the cell held is 12.7, and the stiffness against stretching is 136 GPa. A shear thickness vibration's k² is up to 11.1%, with the normal along (x, y, z) = (0.79, 0.00, 0.61). Its motion is along (x, y, z) = (0.00, 1.00, 0.00), with an e of 0.49 C/m² in size and a stiffness at zero field of 14.9 GPa. The static permittivity along that normal is 14.7.", "In a film that its substrate holds in the plane, the transverse coefficient e₃₁,f, which is the charge on its faces for a stretch in the plane, is up to 0.89 C/m² in size, with the film's normal along (x, y, z) = (0.76, 0.34, 0.55). With that normal, e₃₁,f is −0.89 C/m² for a stretch along (x, y, z) = (−0.35, 0.93, −0.08), against −0.32 for one across that. Of the −0.89, −0.08 comes from the electrons with the atoms held, and −0.81 from the atoms' shifts, to which the vibration at 146 cm⁻¹ (90% O, by kinetic energy) gives −0.47. The harvesting figure e₃₁,f²/ε is up to 6.1 GPa, with the normal along (x, y, z) = (0.65, 0.30, 0.70), where e₃₁,f is 0.86 C/m² in size and the film's relative permittivity is 13.7.", "In size, the largest longitudinal d is 14.5 pC/N, along (x, y, z) = (0.70, 0.60, 0.39). The largest voltage coefficient g of a plate with electrodes on its faces, which is d over the free crystal's permittivity, both along its normal, is 108 mV m/N, along (x, y, z) = (0.57, 0.64, 0.52). The largest shear coefficient of any cut is 35.8 pC/N in size, with the field along (x, y, z) = (0.90, 0.00, 0.43), and the shear in a plane that contains the field. The hydrostatic coefficient, which is the polarisation that an equal pressure on all sides gives, is 2.0 pC/N in size. For a field along the polar axis, in whichever sense gives the larger result, the least of the three principal strain coefficients is −2.9 pC/N.", "For comparison, the crystal was relaxed again and calculated wholly in PBEsol, with a U of 2.8 eV on Cr. Its volume there is 0.9% smaller. Its gap on the k-mesh is then 1.09 eV. That gives a largest longitudinal e of 0.71 C/m² and d of 23.8 pC/N. That relaxation, and any run in PBEsol with phonons or Berry phases, count in this record's times, but not in its values.", "The remaining notes are on the crystal's structure and ground state.", "Without a U, the gap in r²SCAN of a compound with moments on an open d shell can be several times too narrow."]}, "run_times": {"this_property": ["r²SCAN finite-difference Γ-point phonons with their ground state (18 atoms, 96 k-points, spin-polarised): 13 min on 16 vCPUs (AMD EPYC).", "r²SCAN single point with Berry-phase polarisation, 68 runs (18 atoms, spin-polarised): from 28 s to 65 s (both of those: 200 k-points) on 16 vCPUs (AMD EPYC), summing to 55 min.", "HSE06 single point (18 atoms, 45 k-points, spin-polarised): 83 s on 16 vCPUs (AMD EPYC).", "HSE06 DFPT permittivity and Born charges with their ground state (18 atoms, 45 k-points, further k-points of its own for the field's response, spin-polarised): 14 min on 32 vCPUs (Intel Xeon).", "PBEsol+U single point, 4 runs (18 atoms, spin-polarised): from 17 s (24 k-points, light settings) to 26 s (45 k-points) on 4 vCPUs (AMD EPYC), summing to 84 s.", "PBEsol+U search for the lowest filling of the orbitals, 2 runs (18 atoms, 12 k-points, spin-polarised, light settings): 12 to 51 s each on 4 vCPUs (AMD EPYC).", "PBEsol+U relaxation, 2 runs (18 atoms, spin-polarised): 26 s (45 k-points, 9 steps) and 32 s (168 k-points, 2 steps) on 16 vCPUs (AMD EPYC).", "PBEsol+U single point with band energies, 3 runs (18 atoms, 168 k-points, spin-polarised): from 31 s (bands at 15 k-points) to 54 s (bands at 146 k-points) on 16 vCPUs (AMD EPYC), summing to 2.0 min.", "PBEsol+U DFPT Γ-point phonons, permittivity and Born charges with their ground state (18 atoms, 96 k-points, further k-points of its own for the field's response, spin-polarised): 3.5 min on 16 vCPUs (AMD EPYC).", "PBEsol+U single point with Berry-phase polarisation, 13 runs (18 atoms, 175 k-points, spin-polarised): 20 to 29 s each on 16 vCPUs (AMD EPYC), summing to 5.4 min.", "Together these used 29 vCPU-hours."]}}